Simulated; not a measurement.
{"material": "amorphous SiO₂/largely crystalline HfO₂ with an oxide layer of 75% Eu and 25% Pr", "family": "dipole layers between amorphous silica and largely crystalline hafnia", "design": {"dopant": "Eu", "codopant": "Pr", "share": 25}, "added_cations_1e14_per_cm2": {"Eu": 5.44, "Pr": 1.81}, "method": "Learned potentials made this structure. NEP89 quenched the two films, and PET-MAD relaxed them, and then, with every mass set to 25 u, melted the middle of the stack at 5000 K, held it at 3200 K for 4.5 ps, cooled it to 1400 K in 9 ps and then to 100 K, and relaxed it. r²SCAN in VASP at 420 eV (PAW, Γ point, dipole correction) then relaxed it for up to 12 steps, towards 0.12 eV/Å. Atoms tagged 0 stayed where the potentials put them, and those tagged 2 moved as one body. A threshold shift is the vacuum step of a blank, which is the same stack with a layer of HfO₂, less this stack's. The learned potential is poor for open 4f shells, so it melted Y in place of Eu, and only the DFT relaxation tells the two apart. There Eu is trivalent, with its 4f electrons held in the core, so their levels are left out of the gap. The learned potential is poor for open 4f shells, so it melted La in place of Pr, and only the DFT relaxation tells the two apart. There Pr is trivalent, with its 4f electrons held in the core, so their levels are left out of the gap. Our DFT code has no PAW file of Eu, Gd or Yb with 4f in the core, so VASP calculated these cells. The undoped ones are our DFT code's.", "check_against_measurements": "This method missed its check: for six elements, differences between mean shifts were 0.32 V off, where 0.25 was allowed and predicting no change gives 0.44. That supports a large change's direction, and not its size. The other quantities are unchecked. No measured shift was compared for Eu. No measured shift was compared for Pr.", "limits": "There is no silicon channel, gate metal or fixed charge, and the layer was put at the interface by hand. The potentials have no explicit long-range electrostatics. PET-MAD's energies favour large dipoles more than r²SCAN's do, so it probably exaggerates differences between layers. The slab's free faces can set its gap. The melt's height is fixed by an assumed volume for each oxide, which the added thickness mostly repeats.", "note": "This is one small glass. Its step scatters from glass to glass by 0.6 to 1.2 V, depending on the layer, so only the mean of many is a prediction. A state's shares are of its weight inside VASP's PAW spheres, and another division would give other shares.", "caution": "Some of these results are doubtful; see the notes after them.", "zero_of_the_shifts": "The blank only adds HfO₂ to HfO₂, which should shift nothing, yet its vacuum step lies 0.26 ± 0.05 V from that of the stack with no layer, for an unknown cause. So the zero of these shifts is unsure by about that much, and those from the blank were mostly more negative than the measured ones.", "threshold_shift_of_all_cells_V": {"mean": -0.383, "standard_error": 0.066, "cells": 128, "mean_from_the_stack_with_no_layer": -0.118}, "r2SCAN": {"vacuum_step_hafnia_less_silica_eV": -0.03, "slab_gap_eV": 4.153, "highest_filled_state_shares": {"Si": 0.0, "O": 0.92, "Hf": 0.08, "Eu": 0.0, "Pr": 0.0}, "lowest_empty_state_shares": {"Si": 0.34, "O": 0.48, "Hf": 0.03, "Eu": 0.14, "Pr": 0.02}, "threshold_shift_V": -1.236, "largest_force_left_eV_per_angstrom": 0.106, "dopants": {"Eu": {"effective_coordination_number": 5.2, "oxygen_bond_angstrom": 2.29, "share_of_its_oxygens_on_Si": 0.43, "share_of_its_oxygens_on_Hf": 0.48}, "Pr": {"effective_coordination_number": 5.18, "oxygen_bond_angstrom": 2.406, "share_of_its_oxygens_on_Si": 0.4, "share_of_its_oxygens_on_Hf": 0.5}}, "Si_O_Si_bridges": 43, "oxygens_on_one_Si": 10, "O_O_bonds": 0}, "structure_from_the_learned_potentials": {"cell_angstrom": [10.5, 10.5, 29.0], "elements": "Si O Si O O O O O O Si O O Si O O O Si O O O Si O O O Si O O O O O Si O Si Si Si Si Si Si O O O O O Si Si O O O Si O O Si O Si Si O O Si O Si O O O O Si O O O O O Si O O O O Hf O O O O Hf O O Hf O Hf Hf O O O O O Hf O Hf O Hf O Hf Hf Hf O Hf O Hf O Hf O Hf O O Hf O O Hf O Hf O O O O O O Hf Hf Hf Hf O O O O Hf O O O O O O O O O Hf O O O Eu O O O Pr Eu Pr Eu O Eu Eu O O O O O O Eu O", "tags": "11010110011110111000000011111010111100011100100100101001100110111001000112222112122212121111211211121212221122211211221112111221122222221111221211111111111111111111", "positions_angstrom": [[1.529, 6.511, 12.339], [7.801, 10.345, 14.09], [9.562, 9.841, 6.361], [0.381, 9.465, 12.093], [8.583, 8.67, 5.753], [1.846, 4.987, 11.853], [0.932, 2.493, 12.455], [3.155, 3.699, 7.916], [9.185, 4.072, 5.656], [4.435, 6.291, 13.12], [4.186, 9.25, 9.994], [9.674, 3.876, 11.156], [7.817, 8.281, 9.618], [2.905, 9.26, 7.649], [3.278, 1.015, 9.2], [5.211, 3.134, 9.293], [2.962, 9.903, 9.118], [1.441, 1.63, 7.352], [7.373, 2.01, 5.836], [2.531, 6.176, 7.366], [7.741, 3.559, 6.287], [5.068, 5.57, 7.646], [2.299, 7.861, 5.426], [6.284, 1.317, 8.107], [1.213, 1.844, 13.927], [1.222, 3.036, 9.662], [9.41, 8.714, 9.846], [7.428, 4.855, 12.028], [9.981, 1.297, 10.675], [8.574, 0.166, 7.378], [5.417, 9.893, 10.89], [7.752, 3.458, 7.943], [4.272, 2.024, 10.036], [6.73, 2.679, 8.936], [3.264, 4.533, 11.197], [8.163, 3.476, 11.597], [7.122, 0.737, 6.851], [2.515, 6.272, 5.748], [0.587, 4.054, 7.372], [5.265, 1.019, 10.837], [3.405, 2.928, 11.044], [3.485, 5.398, 9.819], [2.121, 0.061, 5.448], [1.067, 1.28, 5.783], [7.395, 6.465, 12.18], [4.037, 5.784, 5.272], [10.129, 0.573, 5.448], [1.584, 9.479, 9.866], [3.575, 5.255, 8.2], [0.416, 9.106, 6.873], [7.86, 1.93, 16.236], [7.108, 8.424, 6.452], [0.856, 7.21, 11.018], [5.492, 5.781, 6.086], [1.964, 9.177, 6.323], [6.882, 9.478, 10.285], [5.061, 9.535, 12.41], [1.657, 3.068, 8.088], [7.347, 8.009, 8.012], [0.252, 2.66, 10.935], [7.586, 7.027, 10.629], [6.373, 9.893, 6.293], [5.771, 3.812, 14.833], [3.12, 7.155, 12.509], [0.352, 8.719, 10.66], [0.985, 2.749, 5.074], [1.237, 5.369, 5.2], [7.468, 2.706, 10.343], [6.233, 7.219, 5.82], [6.572, 4.59, 5.759], [0.334, 4.105, 5.771], [5.865, 6.94, 12.673], [5.273, 0.352, 15.232], [2.364, 8.117, 22.106], [0.602, 3.184, 23.921], [4.113, 7.004, 22.392], [5.859, 5.597, 21.907], [0.634, 1.505, 20.308], [6.212, 8.924, 18.887], [7.618, 0.377, 23.858], [5.724, 0.129, 19.832], [4.109, 3.188, 23.919], [0.608, 0.375, 23.864], [4.107, 1.753, 22.394], [4.168, 1.624, 20.264], [0.613, 7.001, 22.399], [9.591, 0.207, 19.752], [7.605, 3.187, 23.917], [3.695, 4.168, 19.792], [3.876, 9.691, 19.737], [0.995, 9.7, 19.213], [4.366, 4.887, 12.335], [9.356, 4.336, 23.494], [0.866, 5.51, 16.044], [5.705, 5.088, 16.248], [2.352, 0.34, 21.909], [7.505, 7.471, 18.035], [0.55, 6.756, 20.224], [7.625, 2.363, 18.175], [2.355, 4.336, 23.494], [2.373, 0.612, 19.721], [5.857, 2.868, 22.099], [1.552, 3.955, 16.903], [4.106, 5.628, 23.86], [0.603, 1.75, 22.392], [4.12, 8.436, 23.921], [9.359, 5.422, 19.736], [8.513, 3.791, 19.191], [5.858, 4.338, 23.488], [7.613, 8.436, 23.919], [5.864, 8.12, 22.097], [4.248, 8.015, 18.608], [0.377, 8.314, 16.388], [9.356, 5.596, 21.913], [2.385, 5.598, 19.806], [3.513, 4.224, 16.994], [9.366, 9.589, 23.49], [9.367, 8.118, 22.105], [2.776, 1.627, 17.94], [5.778, 1.356, 18.274], [9.08, 8.996, 18.759], [0.618, 8.433, 23.926], [4.381, 6.351, 14.754], [4.345, 2.942, 18.479], [0.403, 7.936, 18.385], [7.609, 1.752, 22.388], [5.866, 9.586, 23.489], [7.648, 1.102, 20.086], [5.532, 6.829, 17.575], [5.861, 0.344, 21.907], [7.604, 5.629, 23.866], [7.613, 7.003, 22.393], [4.11, 0.377, 23.862], [2.354, 2.864, 22.109], [9.362, 0.343, 21.902], [2.35, 5.592, 21.911], [0.934, 4.458, 18.788], [7.531, 5.877, 16.245], [3.902, 6.919, 20.264], [10.485, 0.797, 14.222], [0.607, 5.625, 23.871], [2.365, 9.586, 23.494], [7.951, 8.473, 16.258], [9.356, 2.871, 22.1], [2.98, 9.016, 14.561], [2.749, 9.62, 12.649], [3.462, 8.952, 17.04], [2.601, 1.008, 13.79], [1.34, 2.685, 15.322], [6.179, 8.825, 14.569], [2.346, 7.315, 15.719], [9.252, 10.46, 16.104], [9.448, 6.692, 15.343], [6.075, 3.81, 17.79], [3.302, 0.285, 15.889], [6.634, 1.925, 14.488], [7.818, 6.679, 19.998], [2.314, 6.956, 18.172], [9.411, 1.236, 18.108], [8.085, 2.386, 12.794], [9.444, 6.518, 17.974], [0.864, 6.786, 13.76], [9.214, 0.404, 12.473], [8.301, 7.073, 13.363]]}, "structure_after_r2SCAN": {"cell_angstrom": [10.5, 10.5, 29.0], "elements": "Si O Si O O O O O O Si O O Si O O O Si O O O Si O O O Si O O O O O Si O Si Si Si Si Si Si O O O O O Si Si O O O Si O O Si O Si Si O O Si O Si O O O O Si O O O O O Si O O O O Hf O O O O Hf O O Hf O Hf Hf O O O O O Hf O Hf O Hf O Hf Hf Hf O Hf O Hf O Hf O Hf O O Hf O O Hf O Hf O O O O O O Hf Hf Hf Hf O O O O Hf O O O O O O O O O Hf O O O Eu O O O Pr Eu Pr Eu O Eu Eu O O O O O O Eu O", "tags": "11010110011110111000000011111010111100011100100100101001100110111001000112222112122212121111211211121212221122211211221112111221122222221111221211111111111111111111", "positions_angstrom": [[1.504, 6.49, 12.154], [7.622, 10.28, 13.901], [9.562, 9.841, 6.361], [0.256, 9.37, 11.952], [8.583, 8.67, 5.753], [1.796, 4.961, 11.707], [0.841, 2.677, 12.4], [3.155, 3.699, 7.916], [9.185, 4.072, 5.656], [4.423, 6.312, 12.959], [4.258, 9.246, 9.897], [9.612, 3.919, 10.966], [7.832, 8.272, 9.571], [2.905, 9.26, 7.649], [3.313, 1.02, 9.165], [5.226, 3.142, 9.287], [3.003, 9.914, 9.093], [1.441, 1.63, 7.352], [7.373, 2.01, 5.836], [2.531, 6.176, 7.366], [7.741, 3.559, 6.287], [5.068, 5.57, 7.646], [2.299, 7.861, 5.426], [6.284, 1.317, 8.107], [1.057, 1.806, 13.743], [1.259, 3.085, 9.648], [9.417, 8.722, 9.689], [7.311, 4.804, 11.84], [10.057, 1.311, 10.57], [8.574, 0.166, 7.378], [5.436, 9.862, 10.874], [7.752, 3.458, 7.943], [4.3, 2.015, 10.022], [6.733, 2.668, 8.924], [3.238, 4.496, 11.151], [8.15, 3.466, 11.502], [7.122, 0.737, 6.851], [2.515, 6.272, 5.748], [0.587, 4.054, 7.372], [5.284, 0.994, 10.818], [3.407, 2.893, 11.015], [3.518, 5.395, 9.804], [2.121, 0.061, 5.448], [1.067, 1.28, 5.783], [7.346, 6.416, 12.025], [4.037, 5.784, 5.272], [10.129, 0.573, 5.448], [1.626, 9.51, 9.852], [3.575, 5.255, 8.2], [0.416, 9.106, 6.873], [7.742, 1.909, 15.951], [7.108, 8.424, 6.452], [0.879, 7.177, 10.797], [5.492, 5.781, 6.086], [1.964, 9.177, 6.323], [6.949, 9.482, 10.324], [5.017, 9.48, 12.359], [1.657, 3.068, 8.088], [7.347, 8.009, 8.012], [0.227, 2.717, 10.872], [7.607, 6.982, 10.495], [6.373, 9.893, 6.293], [5.642, 3.883, 14.585], [3.088, 7.133, 12.347], [0.343, 8.681, 10.515], [0.985, 2.749, 5.074], [1.237, 5.369, 5.2], [7.482, 2.562, 10.312], [6.233, 7.219, 5.82], [6.572, 4.59, 5.759], [0.334, 4.105, 5.771], [5.827, 6.94, 12.446], [5.071, 0.381, 15.01], [2.258, 8.05, 21.767], [0.495, 3.117, 23.582], [4.007, 6.936, 22.054], [5.752, 5.53, 21.568], [0.506, 1.468, 19.992], [6.12, 8.883, 18.642], [7.511, 0.31, 23.519], [5.61, 0.104, 19.509], [4.003, 3.121, 23.581], [0.501, 0.308, 23.525], [4.0, 1.685, 22.056], [4.064, 1.591, 19.95], [0.507, 6.934, 22.061], [9.48, 0.173, 19.435], [7.498, 3.119, 23.578], [3.589, 4.152, 19.513], [3.753, 9.696, 19.337], [0.905, 9.723, 18.835], [4.308, 4.852, 12.306], [9.249, 4.269, 23.156], [0.768, 5.356, 15.815], [5.616, 5.079, 16.059], [2.245, 0.273, 21.571], [7.41, 7.416, 17.823], [0.459, 6.73, 19.916], [7.512, 2.312, 17.87], [2.248, 4.268, 23.156], [2.252, 0.602, 19.44], [5.75, 2.801, 21.761], [1.45, 3.833, 16.716], [3.999, 5.56, 23.522], [0.496, 1.683, 22.054], [4.013, 8.368, 23.582], [9.304, 5.35, 19.42], [8.463, 3.754, 18.788], [5.752, 4.27, 23.15], [7.506, 8.369, 23.58], [5.757, 8.053, 21.759], [4.184, 7.988, 18.32], [0.26, 8.304, 16.161], [9.25, 5.529, 21.575], [2.3, 5.592, 19.502], [3.392, 4.205, 16.74], [9.26, 9.521, 23.152], [9.26, 8.051, 21.767], [2.606, 1.686, 17.7], [5.649, 1.314, 17.952], [8.984, 8.924, 18.557], [0.511, 8.366, 23.588], [4.412, 6.464, 14.583], [4.244, 2.926, 18.222], [0.284, 7.928, 18.135], [7.502, 1.685, 22.05], [5.759, 9.518, 23.151], [7.538, 1.079, 19.761], [5.464, 6.762, 17.378], [5.754, 0.276, 21.568], [7.498, 5.562, 23.528], [7.506, 6.936, 22.055], [4.003, 0.31, 23.524], [2.248, 2.797, 21.77], [9.255, 0.276, 21.564], [2.243, 5.525, 21.572], [0.816, 4.446, 18.553], [7.428, 5.833, 16.056], [3.808, 6.882, 19.958], [10.346, 0.72, 13.903], [0.501, 5.558, 23.533], [2.258, 9.519, 23.156], [7.794, 8.464, 16.067], [9.249, 2.803, 21.762], [2.593, 9.05, 14.347], [2.624, 9.675, 12.409], [3.652, 8.831, 16.607], [2.494, 1.067, 13.529], [1.186, 2.478, 15.227], [5.949, 8.826, 14.58], [2.26, 7.213, 15.483], [9.118, 10.404, 15.783], [9.368, 6.604, 15.152], [5.966, 3.767, 17.552], [3.077, 0.298, 15.695], [6.463, 1.944, 14.219], [7.735, 6.592, 19.709], [2.217, 7.005, 17.902], [9.277, 1.152, 17.778], [8.151, 2.401, 12.707], [9.362, 6.485, 17.697], [0.795, 6.738, 13.545], [8.962, 0.248, 12.159], [8.287, 6.991, 13.167]]}, "notes_on_the_results": {"known_limit": "Where our DFT code holds a lanthanide's 4f shell in the core, it uses pslibrary's PAW files with an added f projector. That projector was set by agreement with VASP, so a repeat in VASP isn't wholly independent. "}, "run_times": ["melt and quench of 2 cells with the learned potential PET-MAD, 64 runs (164 atoms): 2,054 to 5,279 s each on 4 vCPUs (AMD EPYC, Intel Xeon).", "r²SCAN relaxation in VASP, 128 runs (164 atoms): 1,186 to 5,922 s each on 16 vCPUs (AMD EPYC, Intel Xeon).", "HSE06 single point in VASP, 4 runs (164 atoms): 1,214 to 2,394 s each on 16 vCPUs (AMD EPYC)."]}